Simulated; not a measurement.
{"material": "amorphous Ti₅₈Nb₂₃Bi₁₄Si₅ oxide", "nominal_atomic_percent": {"Bi": 4.6, "Nb": 7.55, "O": 67.16, "Si": 1.64, "Ti": 19.05}, "how_its_cells_were_made": "The learned potential PET-MAD-S 1.6 cooled 6 melts of about 100 atoms (starting temperature 3100 to 3300 K) at 68 to 72 K/ps, with its pressure corrected to DFT's, to 45% of their starting temperature, and then to 300 K in a few ps. VASP, in r²SCAN+rVV10 without spin, then relaxed each glass's atoms and volume at 0 K. Springs kept the hot anions from pairing. So fast a quench leaves more disorder than a real glass has, and the composition may really crystallise or unmix.", "cell": "Number 3 of 6. One cell's values scatter about the glass's.", "atoms_in_the_cell": {"Bi": 5, "Nb": 7, "O": 67, "Si": 2, "Ti": 19}, "structure": {"method": "A learned potential's quench, last relaxed in r²SCAN+rVV10 by our DFT code.", "cubic_cell_side_angstrom": 10.866, "positions_angstrom": {"Bi": [[7.13, 0.36, 2.17], [1.73, 7.08, 4.2], [3.29, 1.92, 0.3], [4.8, 3.63, 3.33], [2.35, 8.64, 0.6]], "Nb": [[10.39, 10.27, 2.91], [3.93, 10.64, 2.84], [4.78, 3.85, 6.84], [10.22, 7.0, 1.31], [4.56, 6.12, 9.46], [1.57, 3.6, 5.36], [4.44, 7.6, 6.6]], "O": [[0.42, 3.96, 8.93], [6.61, 4.11, 0.54], [6.27, 6.61, 10.26], [2.01, 1.59, 5.12], [3.2, 10.1, 4.48], [9.55, 3.32, 3.01], [1.28, 5.45, 5.53], [3.81, 10.53, 9.83], [5.07, 0.58, 1.09], [6.22, 4.13, 5.72], [9.34, 8.03, 10.86], [8.01, 5.19, 4.25], [10.76, 8.32, 7.14], [5.98, 6.5, 6.81], [9.84, 1.83, 8.61], [3.46, 8.44, 2.42], [8.51, 3.86, 9.49], [3.58, 3.93, 5.27], [0.39, 8.93, 1.83], [1.32, 3.45, 3.51], [9.75, 5.33, 0.54], [8.52, 4.83, 7.0], [6.64, 7.43, 4.17], [8.86, 8.96, 3.14], [2.29, 3.29, 7.34], [7.98, 8.12, 8.21], [8.11, 6.69, 1.9], [2.6, 10.77, 1.54], [7.38, 1.41, 10.56], [3.67, 5.54, 7.52], [3.37, 10.74, 7.01], [4.21, 1.57, 3.33], [0.95, 0.37, 7.25], [1.31, 6.55, 8.56], [1.11, 3.9, 0.86], [10.07, 2.34, 0.42], [6.1, 10.82, 8.28], [0.37, 1.04, 2.47], [1.59, 9.13, 8.95], [5.06, 2.08, 9.87], [3.65, 6.61, 0.18], [7.12, 2.49, 8.01], [6.52, 0.49, 5.36], [8.77, 10.38, 6.33], [3.03, 4.63, 9.84], [2.43, 8.05, 6.64], [5.25, 9.16, 6.3], [4.02, 7.09, 4.73], [5.52, 4.42, 8.74], [8.67, 7.32, 5.65], [1.13, 6.67, 0.75], [3.81, 3.8, 1.4], [0.44, 10.03, 4.51], [4.74, 2.05, 6.95], [1.82, 1.45, 9.34], [8.78, 0.53, 3.86], [2.55, 5.72, 2.78], [6.68, 9.64, 10.76], [5.62, 9.6, 2.95], [10.33, 6.72, 3.2], [9.15, 10.28, 9.34], [5.42, 6.27, 2.15], [4.3, 7.75, 8.61], [0.01, 3.01, 6.37], [8.47, 2.22, 5.73], [6.88, 2.6, 3.17], [9.16, 10.84, 1.16]], "Si": [[8.14, 0.64, 5.36], [1.31, 7.97, 7.82]], "Ti": [[2.43, 10.73, 8.57], [5.6, 0.15, 10.1], [6.74, 5.86, 0.98], [8.13, 8.91, 9.85], [8.42, 7.31, 3.68], [8.7, 3.08, 7.65], [1.88, 10.84, 5.57], [9.03, 8.65, 6.86], [5.3, 0.21, 6.74], [8.18, 3.36, 4.15], [2.01, 4.86, 8.39], [9.11, 0.9, 10.44], [6.6, 3.17, 9.77], [7.45, 5.77, 5.97], [0.69, 2.1, 7.91], [2.53, 5.19, 1.09], [0.2, 2.83, 2.19], [10.15, 3.93, 10.37], [5.07, 7.71, 3.26]]}}, "density": {"method": "The volume that VASP's r²SCAN+rVV10 gave after the learned potential's quench.", "known_error": "It was 4% from the measured density (root mean square) in 45 oxide glasses and dense films.", "g_per_cm3": 4.83}, "thermal_conductivity": {"method": "Calculated by the harmonic theory of Allen and Feldman, in r²SCAN+rVV10 without spin, by our plane-wave PAW DFT code. That relaxed the cell's atoms again at its volume, to 0.003 eV/Å, and found its force constants by perturbation theory, at 500 eV and Γ. They were interpolated to 4×4×4 wavevectors, with the long-ranged forces of the Born charges. A mode's diffusivity sums its couplings to the others by the heat flux, and we gave that sum's delta function a Gaussian's standard deviation of 1.1 meV, which is four spacings of the lower half of the modes. The modes have Bose–Einstein statistics, and the structure is frozen at every temperature. Anharmonicity, the long free paths of sound waves, any electrons' heat and a film's interfaces are left out.", "known_error": "It usually reads low, and it failed its check on films. For about 55 bulk oxide glasses at room temperature, it gave a median 0.8 of the measured value, and 0.65 to 1.1 for eight in ten. About a quarter of those were measured as diffusivities, which we multiplied by our own heat capacities. For 19 oxide and nitride films the median was 0.8 too, but that range was 0.5 to 1.6, and it predicted the changes between one laboratory's films no better than assuming none. In–Zn and In–Ga–Zn oxides read 0.45 to 0.75, and no oxide of Hf or Zr could be checked. Other temperatures are nearly unchecked, and the cold values can be much lower still, as Si₃N₄'s was at 100 K.", "cautions": ["Some of these results are doubtful; see the notes after them."], "at_300_k_w_per_m_k": 0.907, "along_x_y_and_z_at_300_k_w_per_m_k": [0.892, 0.96, 0.869], "by_temperature_w_per_m_k": {"100 K": 0.449, "150 K": 0.623, "200 K": 0.749, "250 K": 0.841, "300 K": 0.907, "400 K": 0.992, "500 K": 1.04, "600 K": 1.07}, "notes_on_the_results": {"cautions": ["In this cell, some interpolated modes away from Γ are imaginary, and are left out."]}}, "dielectric_response": {"method": "Perturbation theory in r²SCAN+rVV10 by our DFT code, on a shifted 2×2×2 mesh, with the ions' part from the harmonic modes at Γ. One soft mode can dominate that part in a cell.", "known_error": "These weren't themselves checked against measurements. In 356 oxide cells both constants were a median 2% above those of a method in VASP, whose static constant erred by about 25% against measured oxides. That one was 1.6 to 1.8 times too high for five of nine films with much La or Zr, and only 0.4 to 0.6 of the four highest measured constants, those of Nb₂O₅, SrTa₂O₆, LaLuO₃ and a bismuth borate.", "electronic_dielectric_constant": 5.06, "static_dielectric_constant": 31.7, "mean_born_charges_e": {"Bi": 4.66, "Nb": 6.27, "O": -2.6, "Si": 4.18, "Ti": 5.2}}, "run_times": ["r²SCAN+rVV10 relaxation, perturbation theory with a field and Allen–Feldman sums in our DFT code (100 atoms): 613 s on 16 vCPUs (AMD EPYC)."]}